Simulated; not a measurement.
{"material": "amorphous SiO₂/largely crystalline HfO₂ with an oxide layer of 75% Th and 25% Mo", "family": "dipole layers between amorphous silica and largely crystalline hafnia", "design": {"dopant": "Mo", "codopant": "Th", "share": 75}, "added_cations_1e14_per_cm2": {"Mo": 1.81, "Th": 5.44}, "method": "Learned potentials made this structure. NEP89 quenched the two films, and PET-MAD relaxed them, and then, with every mass set to 25 u, melted the middle of the stack at 5000 K, held it at 3200 K for 4.5 ps, cooled it to 1400 K in 9 ps and then to 100 K, and relaxed it. r²SCAN at 500 eV (PAW, Γ point, dipole correction) then relaxed it for up to 12 steps, towards 0.12 eV/Å. Atoms tagged 0 stayed where the potentials put them, and those tagged 2 moved as one body. The undoped stacks' and crystalline oxides' values were calculated beforehand in the DFT code, with the same PAW files. A threshold shift is the vacuum step of a blank, which is the same stack with a layer of HfO₂, less this stack's.", "check_against_measurements": "This method missed its check: for six elements, differences between mean shifts were 0.32 V off, where 0.25 was allowed and predicting no change gives 0.44. That supports a large change's direction, and not its size. The other quantities are unchecked. No measured shift was compared for Mo. No measured shift was compared for Th.", "limits": "There is no silicon channel, gate metal or fixed charge, and the layer was put at the interface by hand. The potentials have no explicit long-range electrostatics. PET-MAD's energies favour large dipoles more than r²SCAN's do, so it probably exaggerates differences between layers. The slab's free faces can set its gap. The melt's height is fixed by an assumed volume for each oxide, which the added thickness mostly repeats.", "note": "This is one small glass. Its step scatters from glass to glass by 0.6 to 1.2 V, depending on the layer, so only the mean of many is a prediction. A state's shares are as the DFT code divides it among the atoms, and another division would give other shares.", "zero_of_the_shifts": "The blank only adds HfO₂ to HfO₂, which should shift nothing, yet its vacuum step lies 0.26 ± 0.05 V from that of the stack with no layer, for an unknown cause. So the zero of these shifts is unsure by about that much, and those from the blank were mostly more negative than the measured ones.", "threshold_shift_of_all_cells_V": {"mean": -0.302, "standard_error": 0.068, "cells": 125, "mean_from_the_stack_with_no_layer": -0.033}, "r2SCAN": {"vacuum_step_hafnia_less_silica_eV": 0.175, "slab_gap_eV": 1.954, "highest_filled_state_shares": {"O": 0.95, "Si": 0.0, "Hf": 0.05, "Th": 0.0, "Mo": 0.0}, "lowest_empty_state_shares": {"O": 0.36, "Si": 0.0, "Hf": 0.02, "Th": 0.04, "Mo": 0.58}, "threshold_shift_V": -1.76, "largest_force_left_eV_per_angstrom": 0.111, "dopants": {"Mo": {"effective_coordination_number": 4.29, "oxygen_bond_angstrom": 1.821, "share_of_its_oxygens_on_Si": 0.1, "share_of_its_oxygens_on_Hf": 0.6}, "Th": {"effective_coordination_number": 5.55, "oxygen_bond_angstrom": 2.332, "share_of_its_oxygens_on_Si": 0.53, "share_of_its_oxygens_on_Hf": 0.4}}, "Si_O_Si_bridges": 40, "oxygens_on_one_Si": 16, "O_O_bonds": 0}, "structure_from_the_learned_potentials": {"cell_angstrom": [10.5, 10.5, 30.0], "elements": "O O Si O O O O Si O O O Si O O O Si O Si Si O O O O O O O Si O Si Si O O O Si O O Si O Si O Si O O O O Si O O Si O Si O O O O Si O O Si O O Si Si O O Si Si O Si Si O O O Hf O Hf O Hf Hf Hf Hf Hf O O O O O Hf O O O O O O O Hf O Hf O Hf O Hf O O Hf O Hf O Hf O O O Hf O O O O Hf O O O O O Hf O Hf Hf O O O Hf O Hf O O O O Hf O Hf O O O O Th O O O O O Th O Th Th O O Mo O O O Th O O Mo O Th O O O O", "tags": "01110110011110011111010011011001010100000110011000001100011110110000110111122212122222121112121122212221112212111122212212121121121111112222212111111111111111111111111111", "positions_angstrom": [[8.967, 6.445, 8.257], [1.092, 9.193, 12.332], [6.589, 2.477, 12.451], [4.821, 6.826, 9.834], [9.405, 0.626, 8.143], [10.293, 7.198, 11.489], [9.184, 5.08, 10.403], [9.169, 3.607, 6.388], [5.308, 5.463, 5.43], [2.423, 3.93, 12.661], [3.087, 2.483, 14.845], [8.882, 6.407, 11.33], [3.78, 8.441, 11.853], [7.286, 8.563, 8.021], [1.901, 3.538, 7.67], [1.312, 3.05, 11.888], [8.862, 0.22, 10.804], [2.049, 4.276, 9.079], [9.799, 10.402, 9.528], [3.053, 9.34, 9.71], [4.008, 9.13, 7.51], [3.633, 4.665, 9.202], [6.119, 5.39, 7.862], [0.86, 5.498, 8.931], [4.202, 0.536, 11.664], [6.421, 10.112, 10.802], [3.455, 10.267, 8.505], [10.411, 3.494, 12.493], [4.112, 9.791, 12.691], [6.698, 5.622, 6.31], [3.082, 10.198, 5.348], [0.809, 10.39, 9.951], [2.336, 0.606, 7.682], [1.447, 0.125, 13.022], [7.866, 4.524, 5.963], [3.692, 5.646, 14.1], [9.377, 0.523, 6.516], [7.292, 7.122, 5.955], [1.704, 3.716, 6.068], [3.676, 7.601, 5.214], [1.979, 0.696, 6.087], [2.893, 10.263, 13.68], [8.469, 6.239, 12.885], [3.804, 6.419, 7.394], [4.608, 0.813, 9.028], [2.491, 5.495, 13.064], [7.268, 1.004, 12.857], [8.884, 2.026, 6.064], [8.414, 7.812, 8.932], [9.402, 3.874, 7.973], [4.685, 5.792, 8.585], [0.396, 0.261, 5.939], [1.548, 3.339, 10.29], [0.248, 0.021, 14.112], [2.661, 4.949, 5.505], [9.754, 5.168, 8.878], [0.123, 4.007, 5.706], [10.266, 6.184, 17.809], [7.7, 10.247, 11.859], [7.65, 3.624, 12.668], [7.9, 7.369, 10.409], [7.172, 8.71, 6.387], [10.132, 0.699, 15.513], [5.993, 2.238, 10.933], [8.358, 9.813, 6.018], [4.127, 9.036, 5.893], [3.829, 6.07, 5.811], [2.122, 2.226, 5.511], [4.4, 6.986, 11.407], [5.315, 0.8, 10.515], [5.762, 9.239, 5.721], [9.708, 8.767, 9.117], [5.167, 6.847, 19.695], [4.16, 8.432, 19.188], [8.149, 4.177, 16.419], [3.89, 9.388, 23.251], [0.388, 5.507, 24.731], [2.137, 1.552, 24.354], [1.742, 5.806, 20.699], [7.386, 4.144, 23.261], [5.656, 5.216, 20.573], [2.138, 6.804, 24.359], [9.128, 5.555, 22.779], [7.39, 7.952, 24.786], [9.126, 0.304, 22.768], [0.388, 7.95, 24.781], [3.9, 9.413, 21.006], [0.388, 4.141, 23.256], [5.862, 9.628, 18.832], [0.735, 3.879, 16.025], [7.538, 7.109, 17.491], [5.641, 8.274, 22.97], [5.646, 2.932, 16.386], [2.137, 5.554, 22.776], [0.019, 6.854, 20.617], [4.863, 4.186, 14.965], [7.385, 2.699, 24.783], [7.387, 9.39, 23.251], [9.134, 3.028, 22.967], [9.052, 5.295, 20.621], [9.137, 8.274, 22.967], [0.387, 9.389, 23.252], [7.382, 0.257, 24.725], [7.955, 6.909, 20.476], [9.157, 8.532, 20.582], [7.231, 1.031, 17.108], [9.134, 1.554, 24.353], [5.636, 3.028, 22.97], [2.127, 0.161, 20.621], [5.639, 5.556, 22.777], [4.172, 1.409, 20.41], [5.628, 6.669, 12.337], [7.66, 9.606, 17.518], [0.463, 9.566, 21.108], [3.889, 0.254, 24.724], [2.139, 3.025, 22.964], [0.388, 2.698, 24.776], [2.421, 9.789, 16.75], [5.635, 0.305, 22.765], [3.888, 7.949, 24.781], [7.358, 4.303, 21.19], [2.138, 8.275, 22.967], [2.448, 7.211, 19.394], [5.639, 6.803, 24.364], [4.054, 0.118, 16.167], [3.243, 3.008, 19.648], [5.636, 1.55, 24.354], [6.271, 5.507, 15.007], [5.339, 3.88, 19.043], [0.38, 0.257, 24.724], [5.937, 0.353, 20.524], [9.336, 2.013, 15.075], [6.895, 2.979, 18.051], [8.242, 4.616, 18.758], [2.097, 4.713, 18.989], [6.953, 1.73, 19.609], [7.385, 5.508, 24.741], [9.137, 6.805, 24.363], [3.885, 2.697, 24.783], [3.888, 4.141, 23.258], [2.135, 0.302, 22.771], [9.299, 9.962, 16.11], [3.888, 5.507, 24.733], [3.774, 4.493, 21.095], [2.101, 6.335, 17.316], [3.569, 8.048, 17.215], [1.508, 1.469, 12.185], [5.382, 9.498, 13.607], [1.116, 6.12, 13.67], [2.492, 9.925, 18.719], [6.674, 7.477, 14.112], [3.297, 4.502, 16.431], [5.861, 0.766, 15.28], [1.398, 8.227, 10.34], [1.295, 8.28, 15.829], [9.086, 9.208, 18.787], [2.214, 2.922, 16.271], [7.437, 9.567, 21.166], [2.927, 6.213, 11.599], [5.463, 2.683, 13.632], [10.357, 7.954, 14.031], [8.16, 9.033, 12.835], [6.723, 9.093, 15.799], [8.645, 5.812, 17.188], [0.353, 4.376, 21.133], [9.182, 4.092, 14.195], [2.939, 2.252, 17.76], [1.085, 1.013, 16.296], [9.092, 6.44, 15.376], [1.652, 1.978, 20.19]]}, "structure_after_r2SCAN": {"cell_angstrom": [10.5, 10.5, 30.0], "elements": "O O Si O O O O Si O O O Si O O O Si O Si Si O O O O O O O Si O Si Si O O O Si O O Si O Si O Si O O O O Si O O Si O Si O O O O Si O O Si O O Si Si O O Si Si O Si Si O O O Hf O Hf O Hf Hf Hf Hf Hf O O O O O Hf O O O O O O O Hf O Hf O Hf O Hf O O Hf O Hf O Hf O O O Hf O O O O Hf O O O O O Hf O Hf Hf O O O Hf O Hf O O O O Hf O Hf O O O O Th O O O O O Th O Th Th O O Mo O O O Th O O Mo O Th O O O O", "tags": "01110110011110011111010011011001010100000110011000001100011110110000110111122212122222121112121122212221112212111122212212121121121111112222212111111111111111111111111111", "positions_angstrom": [[8.967, 6.445, 8.257], [1.121, 9.153, 12.303], [6.62, 2.488, 12.407], [4.811, 6.852, 9.802], [9.405, 0.626, 8.143], [10.297, 7.181, 11.455], [9.172, 5.068, 10.394], [9.169, 3.607, 6.388], [5.308, 5.463, 5.43], [2.482, 3.91, 12.601], [3.129, 2.44, 14.761], [8.885, 6.398, 11.324], [3.802, 8.425, 11.847], [7.286, 8.563, 8.021], [1.901, 3.538, 7.67], [1.352, 3.021, 11.863], [8.881, 0.207, 10.792], [2.048, 4.274, 9.079], [9.816, 10.392, 9.517], [3.072, 9.334, 9.708], [4.008, 9.13, 7.51], [3.628, 4.675, 9.199], [6.119, 5.39, 7.862], [0.86, 5.498, 8.931], [4.231, 0.524, 11.664], [6.436, 10.102, 10.77], [3.455, 10.267, 8.505], [10.46, 3.45, 12.482], [4.13, 9.774, 12.681], [6.698, 5.622, 6.31], [3.082, 10.198, 5.348], [0.825, 10.371, 9.924], [2.336, 0.606, 7.682], [1.474, 0.098, 12.957], [7.866, 4.524, 5.963], [3.725, 5.637, 14.062], [9.377, 0.523, 6.516], [7.292, 7.122, 5.955], [1.704, 3.716, 6.068], [3.676, 7.601, 5.214], [1.979, 0.696, 6.087], [2.898, 10.225, 13.66], [8.474, 6.222, 12.873], [3.804, 6.419, 7.394], [4.608, 0.813, 9.028], [2.521, 5.472, 13.03], [7.284, 1.001, 12.816], [8.884, 2.026, 6.064], [8.414, 7.812, 8.932], [9.402, 3.874, 7.973], [4.685, 5.792, 8.585], [0.396, 0.261, 5.939], [1.548, 3.319, 10.262], [0.274, 0.039, 14.034], [2.661, 4.949, 5.505], [9.754, 5.168, 8.878], [0.123, 4.007, 5.706], [10.366, 6.154, 17.79], [7.71, 10.234, 11.83], [7.687, 3.62, 12.628], [7.899, 7.366, 10.403], [7.172, 8.71, 6.387], [10.185, 0.676, 15.458], [6.01, 2.235, 10.898], [8.358, 9.813, 6.018], [4.127, 9.036, 5.893], [3.829, 6.07, 5.811], [2.122, 2.226, 5.511], [4.413, 6.98, 11.385], [5.33, 0.795, 10.503], [5.762, 9.239, 5.721], [9.705, 8.763, 9.088], [5.317, 6.794, 19.575], [4.298, 8.371, 19.081], [8.244, 4.158, 16.36], [4.069, 9.357, 23.148], [0.568, 5.476, 24.628], [2.317, 1.521, 24.251], [1.91, 5.779, 20.615], [7.565, 4.113, 23.158], [5.823, 5.174, 20.473], [2.318, 6.773, 24.256], [9.308, 5.523, 22.676], [7.57, 7.921, 24.683], [9.305, 0.273, 22.665], [0.567, 7.919, 24.678], [4.086, 9.366, 20.889], [0.567, 4.11, 23.153], [6.001, 9.574, 18.735], [0.836, 3.876, 15.97], [7.634, 7.101, 17.424], [5.82, 8.243, 22.867], [5.77, 2.871, 16.298], [2.316, 5.522, 22.672], [0.206, 6.844, 20.56], [4.899, 4.153, 14.943], [7.565, 2.668, 24.68], [7.567, 9.359, 23.148], [9.314, 2.997, 22.864], [9.231, 5.29, 20.548], [9.316, 8.243, 22.864], [0.566, 9.358, 23.149], [7.562, 0.226, 24.622], [8.136, 6.894, 20.36], [9.343, 8.527, 20.483], [7.367, 0.97, 17.051], [9.313, 1.522, 24.25], [5.816, 2.996, 22.866], [2.306, 0.14, 20.521], [5.819, 5.525, 22.674], [4.302, 1.368, 20.325], [5.648, 6.612, 12.281], [7.757, 9.52, 17.47], [0.641, 9.547, 21.002], [4.069, 0.223, 24.621], [2.319, 2.994, 22.861], [0.568, 2.666, 24.673], [2.571, 9.718, 16.66], [5.814, 0.274, 22.662], [4.068, 7.918, 24.678], [7.536, 4.287, 21.093], [2.318, 8.243, 22.864], [2.589, 7.17, 19.273], [5.819, 6.772, 24.261], [4.167, 0.099, 16.086], [3.387, 2.97, 19.551], [5.815, 1.519, 24.251], [6.291, 5.483, 15.006], [5.498, 3.843, 18.943], [0.559, 0.226, 24.621], [6.071, 0.286, 20.442], [9.364, 1.986, 15.065], [7.026, 2.919, 17.965], [8.344, 4.588, 18.689], [2.238, 4.677, 18.896], [7.062, 1.682, 19.532], [7.564, 5.476, 24.638], [9.316, 6.774, 24.26], [4.064, 2.666, 24.68], [4.068, 4.11, 23.155], [2.314, 0.271, 22.668], [9.394, 9.885, 16.002], [4.067, 5.476, 24.63], [3.941, 4.457, 20.994], [2.205, 6.248, 17.215], [3.692, 7.998, 17.091], [1.573, 1.437, 12.12], [5.401, 9.477, 13.589], [1.141, 6.085, 13.625], [2.646, 9.895, 18.616], [6.66, 7.452, 14.08], [3.387, 4.429, 16.381], [6.006, 0.754, 15.22], [1.409, 8.195, 10.32], [1.377, 8.223, 15.753], [9.248, 9.153, 18.669], [2.258, 2.815, 16.202], [7.612, 9.545, 21.058], [2.942, 6.204, 11.566], [5.492, 2.677, 13.578], [10.404, 7.954, 14.072], [8.142, 9.02, 12.803], [6.827, 9.066, 15.723], [8.74, 5.778, 17.184], [0.534, 4.354, 21.026], [9.23, 4.097, 14.181], [3.083, 2.21, 17.666], [1.149, 0.984, 16.232], [9.224, 6.376, 15.359], [1.797, 1.946, 20.073]]}, "run_times": ["melt and quench of 2 cells with the learned potential PET-MAD, 64 runs (170 atoms): 2,316 to 6,025 s each on 4 vCPUs (AMD EPYC, Intel Xeon).", "r²SCAN relaxation, 127 runs (170 atoms): 137 to 1,621 s each on 16 vCPUs (AMD EPYC, Intel Xeon).", "HSE06 single point, 4 runs (170 atoms): 528 to 2,302 s each on 16 vCPUs (AMD EPYC, Intel Xeon)."]}